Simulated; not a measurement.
{"fragment": "PH2", "formula": "PH2", "face": "tetragonal MoSi₂(112)", "about": "Part of a network of reactions for the thermal atomic layer deposition of MoSi2 on itself. The slab was cut from the crystal at rev-vdW-DF2's lattice (a = 3.215, c = 7.867 Å), and is 8.3 Å thick, with its lowest 57% of atoms held and Si outermost. In rev-vdW-DF2 it had the lowest surface energy of 19 endings of 9 low-index faces that aren't polar, each in its smallest cell, at chemical potentials midway between those of the film's equilibria with its two neighbouring solids. In rev-vdW-DF2's tests of this slab with Cl, CO and an adatom, a finer k-mesh than the energies' moved an energy of adsorption by up to 0.02 eV (1.8%), a wider cell (where the site was the same) by 0.03 eV (2.3%), and more held layers by 0.09 eV (7.4%), where the percentages are of those energies' mean size. Its outer atoms shift off their symmetric places, in patterns that lie within 0.02 eV a cell of one another. The film is taken to be this form of the crystal, though it may grow in another, or be amorphous.", "method": "Plane-wave PAW DFT. rev-vdW-DF2 made the structures and vibrations, from starts that learned potentials proposed, and r²SCAN+rVV10, optB88-vdW and RPBE are single points on those structures. optB88-vdW is close kin to rev-vdW-DF2, so their agreement shows little, and RPBE has no dispersion, so it binds large fragments too weakly. A star marks what is adsorbed. Each fragment is alone in its cell on a clean face, where a film that grows is crowded and rough. Energies are electronic, with no zero-point energy unless they say so. The slab is Mo24Si60, with its lowest 48 atoms held, in a cell of 1.24 nm² by 25 Å, with a dipole correction. Its k-mesh is 2×2 shifted for structures and 3×3 for energies, which are extrapolated from a Gaussian smearing of 0.2 eV. Each energy had a search for lower electronic states. rev-vdW-DF2's also tested for a magnet, and the other methods have spin only where it found one. Free molecules and solids were relaxed in rev-vdW-DF2 too, in cells and meshes of their own, and each method has one cutoff for them and the slab. Atoms count as bonded within 1.22 times the sum of their covalent radii plus 0.1 Å, and hollows of different stacking aren't told apart. Wavenumbers are with the slab held still, so by the reduced mass the stretch of a bond to one of its atoms is too low, by up to about half where that atom is much the lighter.", "search": "The learned potential PET-MAD relaxed 32 starts, which were made by docking it at random sites. It then tried 16 changes to the lowest. Another learned potential relaxed 96 more starts. DFT relaxed 5 of the proposed structures.", "known_errors": ["Against 9 binding energies of H, O and small molecules on Ru, Rh and Ir, derived from measurements, the mean absolute error was 0.33 eV (29% of the mean size) in rev-vdW-DF2, 0.49 (43%) in r²SCAN+rVV10, 0.33 (29%) in optB88-vdW and 0.29 (25%) in RPBE. In rev-vdW-DF2, all of them were too strong. RPBE's error is mostly that of NH₃ and two alkanes, which it binds too weakly or not at all. In rev-vdW-DF2, 7 differences between them of over 0.2 eV (0.61 on average) were 25% off, and 100% had the right sign. So rev-vdW-DF2 missed our pass mark (0.2 eV and 25%, with differences under 50% off and 85% right in sign). Trends between faces are barely tested. No measured case had a halogen, a precursor or a large ligand, or was on Mo or a compound.", "A random 75 early fragments were searched again, about three times as hard and from another seed. In rev-vdW-DF2 that found a state over 0.1 eV lower (3% of a mean formation energy) in 6 of them, by at most 0.8 eV. The larger ones among them had had about 50 to 65 starts on PET-MAD, where later ones have 112."], "formation_energy_eV": {"reaction": "PH3(g) → PH2* + 0.5 H2(g)", "rev-vdW-DF2": -0.91, "r²SCAN+rVV10": -0.99, "optB88-vdW": -0.94, "RPBE": -0.62, "range": "0.37 eV, 43% of their mean size (0.08 eV without RPBE)", "signs": "agree"}, "in_rev-vdW-DF2": {"bonded": "P to 1 Si", "bonds_to_the_slab_Å": {"P1–Si(s)": [2.29]}, "own_bonds_Å": {"P1–H2": 1.43, "P1–H3": 1.43}, "bader_charge_e": -0.41, "bader_charges_e": {"P1": 0.47, "H2": -0.44, "H3": -0.44}, "work_function_eV": {"clean": 4.58, "with_it": 4.63}, "largest_move_of_a_slab_atom_Å": 0.14, "wavenumbers_cm-1": "59 61 157 277 586 636 1047 2279 2292", "poses_and_their_eV_above_it_on_the_structures_mesh": [["P to 1 Si", 0.0], ["P to 1 Mo and 1 Si", 0.15], ["P to 2 Si", 0.45]], "structure_Å": "P1 0.00 0.00 2.40; H2 -0.25 -1.38 2.71; H3 1.41 -0.10 2.63; Si(s) 0.18 -0.29 0.14"}, "run_times": ["a search for a fragment's poses with the learned potential PET-MAD (87 atoms): 143 s on 16 vCPUs (AMD EPYC).", "relaxations with a learned potential, and not DFT (87 atoms): 16 s on one shared H100.", "rev-vdW-DF2 relaxation of a slab, 6 runs (84 to 87 atoms): 23 to 119 s each on 16 vCPUs (AMD EPYC).", "rev-vdW-DF2 single point on a slab, with a search for lower electronic states, 3 runs (84 to 87 atoms): 16 to 285 s each on 16 vCPUs (AMD EPYC).", "r²SCAN+rVV10 single point on a slab, with a search for lower electronic states, 2 runs (84 to 87 atoms): 92 to 196 s each on 16 vCPUs (AMD EPYC).", "optB88-vdW single point on a slab, with a search for lower electronic states, 2 runs (84 to 87 atoms): 29 to 43 s each on 16 vCPUs (AMD EPYC).", "RPBE single point on a slab, with a search for lower electronic states, 2 runs (84 to 87 atoms): 41 to 48 s each on 16 vCPUs (AMD EPYC, Intel Xeon).", "rev-vdW-DF2 force constants of an adsorbate by finite differences in the DFT code (87 atoms): 258 s on 16 vCPUs (AMD EPYC)."]}